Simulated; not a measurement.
{"formula": "KNpF6", "space_group": "Fm-3m", "property": "refractive index and optical absorption", "method": {"name": "r²SCAN by independent particles, moved to HSE06's gap, without excitons, local fields, phonons or spin–orbit coupling", "program": "dft", "known_error": "We have no test on magnets, and in our tests on 54 other crystals with direct gaps over 1.2 eV, it missed the refractive index measured below the gap by 3% on average."}, "notes": ["Spin–orbit coupling, which is left out, splits a partly filled f shell, and may change the gap and this spectrum markedly.", "The onsets share the error of HSE06's gap. We have no test on such magnets, and in our tests on four magnetic dioxides of actinides HSE06 missed the measured gap by 0.3 eV on average.", "The remaining notes are on the crystal's structure and ground state.", "A partly filled 5f shell has several states in r²SCAN, and a calculation can end in one that is up to 0.1 eV per atom above the lowest, with another gap and another ranking of the magnetic orders.", "The ground state's moments on neptunium are the spins alone, without the orbital moments that spin–orbit coupling brings. The real moments on neptunium, and their order, may be quite different, or they may vanish.", "r²SCAN puts the filled 5f levels of neptunium too high and the empty ones too low, so the real gap may be much wider than r²SCAN's, as it was by 1.5 to 2 eV in our tests of three dioxides.", "With spin–orbit coupling a gap in r²SCAN is usually too narrow, so it needn't be nearer the real one than the gap without.", "r²SCAN can choose the wrong magnetic order, or give one to a crystal that really has none."], "caution": "Some of these results are doubtful; see the notes after them.", "values": {"refractive_index_at_long_wavelengths": 1.36, "electronic_permittivity": 1.85, "refractive_index_at_589_nm": 1.37, "abbe_number": 54, "onset_of_direct_absorption_at_1_per_μm_eV": 6.54, "onset_above_band_gap_eV": 3.01, "onset_of_direct_absorption_at_10_per_μm_eV": 6.7, "direct_absorption_at_589_nm_per_μm": 0, "efficiency_of_an_ideal_solar_cell_0.5_μm_thick_by_direct_absorption_percent": 0.0}, "structure": {"cell": {"a": 9.419}, "sites": [["K", "4a", 0, 0, 0], ["Np", "4b", 0.5, 0.5, 0.5], ["F", "24e", 0.2804, 0, 0]], "relaxed_in": "r²SCAN", "starting_structure": "a calculated one, made by putting other elements into a structure from the Materials Project or the Crystallography Open Database and relaxing it with the learned potential PET-OMat"}, "ground_state": {"method": "r²SCAN", "program": "dft", "energy_above_hull_meV_per_atom": 5, "magnetic_order": "ferromagnetic", "kind_of_order_is_decided_in_this_method": false}, "notes_on_the_results": {"notes": ["Every transition is moved up by 2.21 eV, which makes the least direct gap 3.53 eV, as in HSE06. That is also its band gap.", "The transition across r²SCAN's least direct gap, at L, is forbidden or nearly so: its Kane energy 2|p|²/m is under 0.01 eV. No transition at that point up to 3.0 eV higher has a mean Kane energy of 1 eV.", "Direct absorption that is under 1 per μm, but can still matter in a thick piece, begins at the least direct gap of 3.53 eV.", "Some polarisation reaches 1 per μm at 6.52 eV, and at 6.68 eV all of them do, a spread of 0.15 eV. In between, the strongest absorption falls back to 0.66 per μm, at 6.64 eV.", "Up to 11 eV, the mean ε₂, smoothed by 0.1 eV, has 7 peaks, of which the lowest in energy and the most prominent are 1.1 at 6.8 eV, 1.3 at 7.2 eV, 2.1 at 8.3 eV and 2.7 at 9.2 eV.", "The shift exceeds the gap that it corrects, so the strength of the absorption near the edge is uncertain. Where that absorption is strong, the index is uncertain too, even at long wavelengths. In a magnet one shift for all transitions is crude, and those within an ion's own shell, which colour many such crystals, are missing. With Np, spin–orbit coupling could lower the edge by anything from almost nothing to about 1.2 eV, and no value from this spectrum is corrected for that. If p, d or f levels of Np form a band edge, spin–orbit coupling mixes them, which can brighten a weak or forbidden transition, though not one that parity forbids, and can shrink the spread between polarisations. r²SCAN misplaces the f levels of Np, so the transitions from or to them are unreliable.", "The remaining notes are on the crystal's structure and ground state.", "The magnetic order is undecided, since the lowest states are too close to rank with confidence.", "A distortion to a lower symmetry strains the crystal by up to 2.6%, which is averaged out in the structure that is given."]}, "run_times": {"this_property": ["HSE06 single point with band energies, 2 runs (8 atoms, 50 k-points, bands at 2 k-points, spin-polarised): 2.3 to 4.7 min each on 16 vCPUs (Intel Xeon).", "PBEsol+U single point, 2 runs (8 atoms, 16 k-points, spin-polarised): 6 to 9 s each on 4 vCPUs (Intel Xeon).", "PBEsol+U search for the lowest filling of the orbitals (8 atoms, 16 k-points, spin-polarised, light settings): 56 s on 4 vCPUs (Intel Xeon).", "r²SCAN single point with independent-particle optics, 2 runs (8 atoms, 6×6×6 k-mesh, spin-polarised): 71 s (1 k-point for the optics, 25 empty bands) and 20 min (51 empty bands, k·p interpolation between the k-points) on 4 vCPUs (Intel Xeon).", "Together these used 3.3 vCPU-hours."]}}